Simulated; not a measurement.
{"subject": "Diffusion of Nb along the coincidence interface of Mo(110) with β-Si3N4(0001)", "series": ["Solutes and the host's own atoms diffusing along the coincidence interface of Mo(110) with β-Si3N4(0001), in which the moving element changes", "Diffusion of Nb along interfaces of Mo (bcc), in which the liner or cap changes"], "method": "Plane-wave PAW r²SCAN in our DFT code, at a cutoff of 510 eV, with no spin–orbit coupling, zero-point energy, tunnelling or entropy. The periodic cell has 202 sites and one defect, 7.7 Å from its images. Its size is fixed, as are the atoms at its second interface, 13.0 Å away through the Mo and 12.1 Å on the other side. The perfect crystal's cell has 128 sites, and meshes that are about as dense. A learned potential proposed the defect's forms and the hops between them, some of several atoms at once, from 4.5 Å into the Mo, where heights are negative, to 1.0 Å beyond the interface. The guest wasn't tried on the sites of the Si3N4 or inside that, where it may lie lower. An optimiser of ours then relaxed on r²SCAN's forces the forms that might be lowest, and the forms and saddles of the lowest routes, aiming at 0.03 eV/Å, on 3 k-points and with a Gaussian smearing of 0.25 eV. Those runs had no spin. It passed by those of the host's hops that the potential, corrected by the case's DFT results, put about 0.3 eV or more under their route's top. For some lesser hop it found only a path that stays under the route's top, and no saddle. Hops in which atoms pass from site to site in a ring round the cell were left out. Each relaxed hop was traced from end to end, in steps that move no atom by more than about 1 Å, so a short one may have no points but its ends and its top. No frequencies were calculated. Each energy is a single point on 24 k-points, with a search for lower electronic states, extrapolated from a smearing of 0.15 eV. There the program solves a few k-points and interpolates to the rest, and the search's trials take a coarser mesh. The other methods are such single points on r²SCAN's deciding structures, on 24 k-points, scaled to their own volume of Mo: PBEsol (480 eV, lengths × 0.9932) and RPBE (480 eV, lengths × 1.008). Lengths, charges and moments are r²SCAN's. A route is a chain of hops that carries Nb on without end, at least partly along the named direction, and its migration barrier is its highest point over that defect's lowest form. A guest and its vacancy or extra atom travel together, within about half the cell's width, so routes on which they part are left out. Each activation energy counts from the lowest state in its own cell, so where the interface binds the mover it can have a higher one than the crystal and still carry more. An activation energy adds the cost of forming that defect from the lowest state of Nb in the same cell, with the host's atoms taken from or given to the perfect crystal.", "known_errors": "In random cases without a gap, a second search, twice as hard and on another potential, changed the easiest direction's value by 0.03 eV on average (2% of the mean value), and by over 0.1 eV in 4 of 32, and the other direction's by 0.02 eV on average (1% of the mean value), and by over 0.1 eV in 3 of 32. In tests, mostly of metals' grain boundaries, a new search in a cell of about twice the area changed the easiest direction's value by 0.15 eV on average (8% of the mean value), and by over 0.1 eV in 7 of 12, and the other direction's by 0.13 eV on average (6% of the mean value), and by over 0.1 eV in 3 of 11. One ordered boundary or interface at 0 K isn't a real one, which is more disordered and has many routes.", "lab_check": "This sort missed its lab check, of activation energies along wires' interfaces. Differences between liners or caps were off by 0.39 eV, or 128% of their measured size. Real liners and caps are often amorphous, and ours are crystals.", "clean_interface": {"method": "r²SCAN", "surface_cells_of_wire_and_partner": [15, 2], "angle_between_their_shortest_lattice_vectors_deg": 19.5, "wire_strain_percent": 0, "partner_principal_strains_percent": [3.6, 1.5], "wire_thickness_A": 13.0, "partner_thickness_A": 12.1, "wire_atoms_in_a_full_layer": 15, "wire_atoms_added_at_the_interface": 0, "wires_outer_layers": [{"atoms": 15, "spacing_from_the_partners_first_layer_A": 1.93}], "pairs_across_the_interface": {"Mo-N": {"shortest_A": 2.11, "within_2.7_A": {"pairs_per_nm2": 15.2, "mean_A": 2.3}}, "Mo-Si": {"shortest_A": 2.39, "within_3.18_A": {"pairs_per_nm2": 18.0, "mean_A": 2.68}}}, "work_of_parting_one_layer_within_the_wire_J_m2": 5.85, "found_by": "learned potentials' searches over translations and the number of the wire's atoms, with the lowest forms relaxed in r²SCAN. The orientation and termination were chosen, and the interface was kept sharp."}, "in_the_perfect_crystal": [{"defect": "Nb on a site", "searched": {"PET-MAD": {"starts": 5, "forms": 1}, "r²SCAN": {"forms": 1}}, "forms": [{"form": "A", "Nb": {"neighbours_A": {"Mo": [2.75, 2.75, 2.75, 2.75, 2.75, 2.75, 2.75, 2.75, 3.16, 3.16, 3.16, 3.16, 3.16, 3.16]}, "next_atom_beyond_those_A": 4.46, "Voronoi_volume_A3": 15.9, "from_the_nearest_Mo_site_A": 0.0, "Bader_charge_e": 0.69}, "over_the_lowest_form_eV": {"r²SCAN": 0.0}}], "lowest_form_over_the_lowest_state_of_Nb_here_eV": {"r²SCAN": 0.0, "PBEsol": 0.0, "RPBE": 0.0}}, {"defect": "Nb in place of Mo, with one Mo vacancy", "searched": {"PET-MAD": {"starts": 25, "forms": 5, "paths": 16}, "r²SCAN": {"forms": 5, "paths": 3, "further_tops_looked_at": 1}}, "forms": [{"form": "A", "Nb": {"neighbours_A": {"Mo": [2.74, 2.74, 2.74, 2.74, 2.75, 2.75, 2.75, 2.75, 3.16, 3.16, 3.16, 3.16, 3.19, 3.19]}, "next_atom_beyond_those_A": 4.46, "Voronoi_volume_A3": 15.9, "from_the_nearest_Mo_site_A": 0.0, "Bader_charge_e": 0.67}, "emptiest_Mo_site_before_it_was_emptied": {"neighbours_A": {"Mo": [2.73, 2.73, 2.73, 2.73, 2.73, 2.73, 2.73, 2.73, 3.15, 3.15, 3.15, 3.15, 3.15, 3.15]}, "next_atom_beyond_those_A": 4.46, "Voronoi_volume_A3": 15.6}, "nearest_atom_to_that_site_now_A": 2.71, "Nb_to_that_A": 6.3, "over_the_lowest_form_eV": {"r²SCAN": 0.0}}, {"form": "B", "Nb": {"neighbours_A": {"Mo": [2.74, 2.75, 2.75, 2.75, 2.75, 2.75, 2.75, 2.77, 3.16, 3.16, 3.16, 3.16, 3.16, 3.17]}, "next_atom_beyond_those_A": 4.46, "Voronoi_volume_A3": 16.0, "from_the_nearest_Mo_site_A": 0.0, "Bader_charge_e": 0.69}, "emptiest_Mo_site_before_it_was_emptied": {"neighbours_A": {"Mo": [2.73, 2.73, 2.73, 2.73, 2.73, 2.73, 2.73, 2.73, 3.15, 3.15, 3.15, 3.15, 3.15, 3.15]}, "next_atom_beyond_those_A": 4.46, "Voronoi_volume_A3": 15.6}, "nearest_atom_to_that_site_now_A": 2.7, "Nb_to_that_A": 5.22, "over_the_lowest_form_eV": {"r²SCAN": 0.01}}, {"form": "C", "Nb": {"neighbours_A": {"Mo": [2.75, 2.75, 2.75, 2.75, 2.75, 2.75, 2.75, 2.75, 3.15, 3.15, 3.15, 3.15, 3.17, 3.17]}, "next_atom_beyond_those_A": 4.45, "Voronoi_volume_A3": 15.9, "from_the_nearest_Mo_site_A": 0.01, "Bader_charge_e": 0.69}, "emptiest_Mo_site_before_it_was_emptied": {"neighbours_A": {"Mo": [2.73, 2.73, 2.73, 2.73, 2.73, 2.73, 2.73, 2.73, 3.15, 3.15, 3.15, 3.15, 3.15, 3.15]}, "next_atom_beyond_those_A": 4.46, "Voronoi_volume_A3": 15.6}, "nearest_atom_to_that_site_now_A": 2.7, "Nb_to_that_A": 4.44, "over_the_lowest_form_eV": {"r²SCAN": 0.02}}, {"form": "D", "Nb": {"neighbours_A": {"Mo": [2.72, 2.72, 2.72, 2.76, 2.77, 2.77, 2.82, 3.11, 3.11, 3.11, 3.2, 3.2, 3.2]}, "next_atom_beyond_those_A": 4.36, "Voronoi_volume_A3": 17.7, "from_the_nearest_Mo_site_A": 0.09, "Bader_charge_e": 0.72}, "emptiest_Mo_site_before_it_was_emptied": {"neighbours_A": {"Mo": [2.73, 2.73, 2.73, 2.73, 2.73, 2.73, 2.73, 2.73, 3.15, 3.15, 3.15, 3.15, 3.15, 3.15]}, "next_atom_beyond_those_A": 4.46, "Voronoi_volume_A3": 15.6}, "nearest_atom_to_that_site_now_A": 2.64, "Nb_to_that_A": 2.64, "over_the_lowest_form_eV": {"r²SCAN": 0.03}}], "lowest_form_over_the_lowest_state_of_Nb_here_eV": {"r²SCAN": 3.05, "PBEsol": 2.97, "RPBE": 2.75}, "main_hops": [{"hop": 1, "between_forms": ["D", "D"], "atoms_that_move_A": [["Nb", 2.55]], "Nb_at_the_top": {"neighbours_A": {"Mo": [2.69, 2.69, 2.69, 2.7, 2.7, 2.7]}, "next_atom_beyond_those_A": 3.38, "Voronoi_volume_A3": 19.8, "Bader_charge_e": 0.71}, "top_over_its_two_ends_eV": {"r²SCAN": [1.14, 1.14]}, "top_over_the_lowest_form_eV": {"r²SCAN": 1.17}}, {"hop": 2, "between_forms": ["D", "C"], "atoms_that_move_A": [["Mo", 2.68]], "Mo_at_the_top": {"neighbours_A": {"Mo": [2.65, 2.66, 2.66, 2.71, 2.71, 2.71]}, "next_atom_beyond_those_A": 3.19, "Voronoi_volume_A3": 19.3, "Bader_charge_e": 0.1}, "top_over_its_two_ends_eV": {"r²SCAN": [1.36, 1.37]}, "top_over_the_lowest_form_eV": {"r²SCAN": 1.39}}], "lowest_route_in_any_direction": {"hops_in_a_repeat": 7, "repeat_A": 2.74, "highest_hop": 2, "migration_barrier_eV": {"r²SCAN": 1.39, "PBEsol": 1.29, "RPBE": 1.24}}}, {"defect": "Nb as an interstitial, or on a site beside an interstitial Mo atom", "not_calculated": "The learned potential put this defect's forms, and any routes that it found, over 1 eV above another's."}], "at_the_interface": [{"defect": "Nb on a site", "searched": {"PET-MAD": {"starts": 46, "forms": 30}, "r²SCAN": {"forms": 3}}, "forms": [{"form": "A", "Nb": {"height_A": -0.61, "neighbours_A": {"N": [2.14]}, "next_atom_beyond_those_A": 2.75, "Voronoi_volume_A3": 16.2, "from_the_nearest_Mo_site_A": 0.18, "Bader_charge_e": 1.04}, "over_the_lowest_form_eV": {"r²SCAN": 0.0}}], "lowest_form_over_the_lowest_state_of_Nb_here_eV": {"r²SCAN": 0.0, "PBEsol": 0.0, "RPBE": 0.0}}, {"defect": "Nb in place of Mo, with one Mo vacancy", "searched": {"PET-MAD": {"starts": 330, "forms": 344, "paths": 542}, "r²SCAN": {"forms": 39, "paths": 26, "further_tops_looked_at": 10}}, "forms": [{"form": "A", "Nb": {"height_A": -0.57, "neighbours_A": {"N": [2.22]}, "next_atom_beyond_those_A": 2.69, "Voronoi_volume_A3": 16.9, "from_the_nearest_Mo_site_A": 0.27, "Bader_charge_e": 1.08}, "emptiest_Mo_site_before_it_was_emptied": {"height_A": -0.87, "neighbours_A": {"N": [2.23, 2.56], "Si": [2.61, 2.66], "Mo": [2.72, 2.78, 2.8, 2.81, 2.84, 2.94]}, "next_atom_beyond_those_A": 3.13, "Voronoi_volume_A3": 14.8}, "nearest_atom_to_that_site_now_A": 2.1, "Nb_to_that_A": 2.69, "over_the_lowest_form_eV": {"r²SCAN": 0.0}}, {"form": "B", "Nb": {"height_A": -0.88, "neighbours_A": {"N": [2.11]}, "next_atom_beyond_those_A": 2.74, "Voronoi_volume_A3": 17.7, "from_the_nearest_Mo_site_A": 0.03, "Bader_charge_e": 0.98}, "emptiest_Mo_site_before_it_was_emptied": {"height_A": -0.98, "neighbours_A": {"N": [2.14], "Si": [2.52], "Mo": [2.59, 2.65, 2.67, 2.68, 2.75, 2.86]}, "next_atom_beyond_those_A": 3.09, "Voronoi_volume_A3": 14.7}, "nearest_atom_to_that_site_now_A": 2.07, "Nb_to_that_A": 2.64, "over_the_lowest_form_eV": {"r²SCAN": 1.28}}, {"form": "C", "Nb": {"height_A": -0.95, "neighbours_A": {"N": [2.09]}, "next_atom_beyond_those_A": 2.61, "Voronoi_volume_A3": 17.6, "from_the_nearest_Mo_site_A": 0.07, "Bader_charge_e": 0.99}, "emptiest_Mo_site_before_it_was_emptied": {"height_A": -0.88, "neighbours_A": {"N": [2.11]}, "next_atom_beyond_those_A": 2.65, "Voronoi_volume_A3": 16.0}, "nearest_atom_to_that_site_now_A": 2.16, "Nb_to_that_A": 2.71, "over_the_lowest_form_eV": {"r²SCAN": 2.23}}], "lowest_form_over_the_lowest_state_of_Nb_here_eV": {"r²SCAN": 0.92, "PBEsol": 1.03, "RPBE": 0.82}, "main_hops": [{"hop": 1, "between_forms": ["one that isn't listed", "one that isn't listed"], "atoms_that_move_A": [["Mo", 2.89], ["Mo", 1.3]], "Mo_at_the_top": {"height_A": -1.78, "neighbours_A": {"Mo": [2.49, 2.55, 2.66, 2.69, 2.85], "N": [2.74], "Nb": [2.78], "Si": [3.02]}, "next_atom_beyond_those_A": 3.19, "Voronoi_volume_A3": 17.6, "Bader_charge_e": 0.08}, "top_over_the_lowest_form_eV": {"r²SCAN": 3.11}}, {"hop": 2, "between_forms": ["C", "B"], "atoms_that_move_A": [["Nb", 2.7]], "Nb_at_the_top": {"height_A": -0.79, "neighbours_A": {"N": [2.43, 3.0], "Mo": [2.52, 2.79, 2.86, 2.96], "Si": [2.57]}, "next_atom_beyond_those_A": 3.19, "Voronoi_volume_A3": 19.1, "Bader_charge_e": 0.95}, "top_over_its_two_ends_eV": {"r²SCAN": [0.97, 1.93]}, "top_over_the_lowest_form_eV": {"r²SCAN": 3.21}}, {"hop": 3, "between_forms": ["one that isn't listed", "one that isn't listed"], "atoms_that_move_A": [["Nb", 3.08]], "Nb_at_the_top": {"height_A": -0.94, "neighbours_A": {"N": [2.48, 2.54], "Si": [2.5, 2.89], "Mo": [2.51, 2.55, 2.58]}, "next_atom_beyond_those_A": 3.35, "Voronoi_volume_A3": 19.0, "Bader_charge_e": 0.92}, "top_over_the_lowest_form_eV": {"r²SCAN": 3.21}}, {"hop": 4, "between_forms": ["one that isn't listed", "one that isn't listed"], "atoms_that_move_A": [["Mo", 2.73]], "Mo_at_the_top": {"height_A": -1.03, "neighbours_A": {"Si": [2.43], "Mo": [2.52, 2.58, 2.77, 2.98], "N": [2.75], "Nb": [2.92]}, "next_atom_beyond_those_A": 3.12, "Voronoi_volume_A3": 18.4, "Bader_charge_e": 0.08}, "top_over_the_lowest_form_eV": {"r²SCAN": 3.22}}], "lowest_route_along_[-111]": {"hops_in_a_repeat": 34, "repeat_A": {"[-111]": 13.64, "[1-12]": 7.72}, "highest_hop": 4, "migration_barrier_eV": {"r²SCAN": 3.22, "PBEsol": 3.37, "RPBE": 3.05}}, "lowest_route_along_[1-12]": {"hops_in_a_repeat": 34, "repeat_A": {"[-111]": 13.64, "[1-12]": 7.72}, "highest_hop": 4, "migration_barrier_eV": {"r²SCAN": 3.22, "PBEsol": 3.37, "RPBE": 3.05}}}, {"defect": "Nb as an interstitial, or on a site beside an interstitial Mo atom", "searched": {"PET-MAD": {"starts": 306, "paths": 948}, "r²SCAN": {"paths": 16, "further_tops_looked_at": 17}}, "lowest_form_over_the_lowest_state_of_Nb_here_eV": {"r²SCAN": 0.9, "PBEsol": 0.96, "RPBE": 1.03}, "main_hops": [{"hop": 1, "between_forms": ["E", "C"], "atoms_that_move_A": [["Nb", 4.14]], "Nb_at_the_top": {"height_A": 0.39, "neighbours_A": {"N": [2.16, 2.38, 2.82], "Mo": [2.41, 2.46, 2.54], "Si": [2.44, 2.45, 2.89]}, "next_atom_beyond_those_A": 3.27, "Voronoi_volume_A3": 14.1, "Bader_charge_e": 0.85}, "top_over_its_two_ends_eV": {"r²SCAN": [1.3, 3.99]}, "top_over_the_lowest_form_eV": {"r²SCAN": 4.23}}, {"hop": 2, "between_forms": ["one that isn't listed", "C"], "atoms_that_move_A": [["Nb", 3.99], ["Si", 1.0]], "Nb_at_the_top": {"height_A": 0.91, "neighbours_A": {"N": [1.99, 2.11, 2.41], "Si": [2.32, 2.47], "Mo": [2.53]}, "next_atom_beyond_those_A": 2.75, "Voronoi_volume_A3": 14.0, "Bader_charge_e": 1.31}, "top_over_the_lowest_form_eV": {"r²SCAN": 4.61}}, {"hop": 3, "between_forms": ["F", "D"], "atoms_that_move_A": [["Nb", 2.92]], "Nb_at_the_top": {"height_A": 0.2, "neighbours_A": {"N": [1.96], "Mo": [2.31, 2.53, 2.61], "Si": [2.58]}, "next_atom_beyond_those_A": 2.7, "Voronoi_volume_A3": 15.0, "Bader_charge_e": 0.84}}], "lowest_route_along_[-111]": {"hops_in_a_repeat": 13, "repeat_A": {"[-111]": 13.64, "[1-12]": 0.0}, "highest_hop": 3}, "lowest_route_along_[1-12]": {"hops_in_a_repeat": 6, "repeat_A": {"[-111]": 0.0, "[1-12]": 7.72}, "highest_hop": 1, "migration_barrier_eV": {"r²SCAN": 4.23, "PBEsol": 4.22, "RPBE": 3.86}}}], "result": {"in the perfect crystal": {"carried_in_r²SCAN_by": "Nb in place of Mo, with one Mo vacancy", "activation_energy_eV": {"r²SCAN": 4.44, "PBEsol": 4.26, "RPBE": 3.99}}, "along [-111]": {"carried_in_r²SCAN_by": "Nb in place of Mo, with one Mo vacancy", "activation_energy_eV": {"r²SCAN": 4.14, "PBEsol": 4.4, "RPBE": 3.87}}, "along [1-12]": {"carried_in_r²SCAN_by": "Nb in place of Mo, with one Mo vacancy", "activation_energy_eV": {"r²SCAN": 4.14, "PBEsol": 4.4, "RPBE": 3.87}}, "segregation_energy_eV_negative_if_bound": {"r²SCAN": -0.62, "PBEsol": -0.6, "RPBE": -0.54}, "easiest_top_over_the_lowest_state_in_the_perfect_crystal_eV": {"r²SCAN": 3.53, "PBEsol": 3.8, "RPBE": 3.33}, "easiest_direction_less_the_perfect_crystal_eV": {"r²SCAN": -0.3, "PBEsol": 0.14, "RPBE": -0.12}, "agreement": "The methods disagree on the sign. In r²SCAN and RPBE the activation energy is lower along the interface. In PBEsol the activation energy is higher along the interface. They span 0.44 eV, or 147% of the largest.", "with_the_segregation_energy_counted": {"about": "That difference plus the segregation energy is the change in the activation energy of the flux of Nb, while it's dilute and in equilibrium with the perfect crystal. A strongly bound one soon fills its sites, and then gains less.", "easiest_direction_less_the_perfect_crystal_eV": {"r²SCAN": -0.92, "PBEsol": -0.46, "RPBE": -0.66}, "agreement": "The methods agree on the sign. In r²SCAN, PBEsol and RPBE that flux has a lower activation energy along the interface. They span 0.46 eV, or 50% of the largest."}, "second_code": "On the same structures and the relaxations' k-points, r²SCAN gives the easiest route a migration barrier of 3.23 eV in our DFT code and 3.23 eV in VASP, 0% apart.", "log10_rates": {"about": "The common logarithm of (kT/h) exp(−E/kT), per second, with that activation energy as E. The prefactor is assumed, and entropies and correlation are left out, so it may be off by a few powers of ten.", "at_100_C": {"easiest direction": {"r²SCAN": -43.0, "PBEsol": -46.5, "RPBE": -39.4, "spread": 7.1}, "perfect crystal": {"r²SCAN": -47.1, "PBEsol": -44.6, "RPBE": -41.0, "spread": 6.1}}, "at_400_C": {"easiest direction": {"r²SCAN": -17.8, "PBEsol": -19.8, "RPBE": -15.8, "spread": 4.0}, "perfect crystal": {"r²SCAN": -20.1, "PBEsol": -18.7, "RPBE": -16.7, "spread": 3.4}}}}, "structures": {"of": "Nb in place of Mo, with one Mo vacancy, at the interface, relaxed in r²SCAN", "cell_A": [[0.0, 7.7175, 0.0], [-13.6428, 0.0, 0.0], [-1.589, -1.1952, 25.0863]], "interface_at_z_A": 12.54, "symbols": "Si Si Si N N N N Si Si Si N N N N Si Si Si N N N N Si Si Si N N N N Mo Mo Mo Mo Mo Mo Mo Mo Mo Mo Mo Mo Mo Mo Mo Si Si Si N N N N Si Si Si N N N N Si Si Si N N N N Si Si Si N N N N Si Si Si N N N N Si Si Si N N N N Si Si Si N N N N Si Si Si N N N N Si Si Si N N N N Si Si Si N N N N Si Si Si N N N N Si Si Si N N N N Mo Mo Mo Mo Mo Mo Mo Mo Mo Mo Mo Mo Mo Mo Mo Mo Mo Mo Mo Mo Mo Mo Mo Mo Mo Mo Mo Mo Mo Mo Mo Mo Mo Mo Mo Mo Mo Mo Mo Mo Mo Mo Mo Mo Mo Mo Mo Mo Mo Mo Mo Mo Mo Mo Mo Mo Mo Mo Mo Mo Mo Mo Mo Mo Mo Mo Mo Mo Mo Mo Mo Mo Mo Nb", "lowest_form_A": [[9.63, -4.1, 22.18], [-1.19, -5.26, 22.12], [12.06, -2.25, 22.22], [11.38, -3.87, 22.22], [2.11, -6.22, 22.03], [4.59, -2.75, 22.1], [0.18, -2.31, 22.12], [2.8, -7.81, 22.19], [5.65, -1.38, 22.23], [5.24, -6.07, 22.21], [4.56, -7.69, 22.33], [8.88, -2.52, 22.06], [11.42, -6.69, 22.07], [7.01, -6.26, 22.09], [4.11, -3.5, 23.59], [1.15, -2.23, 23.54], [1.59, -5.35, 23.43], [2.31, -3.69, 23.6], [11.53, -1.48, 23.74], [9.19, -5.05, 23.57], [-0.11, -5.2, 23.43], [10.86, -7.47, 23.51], [8.02, -6.38, 23.5], [8.47, -1.66, 23.51], [9.13, -7.75, 23.43], [4.64, -5.18, 23.58], [2.15, -8.51, 23.64], [6.74, -1.38, 23.62], [0.75, -1.39, 0.42], [13.55, -6.65, 0.54], [12.49, -4.07, 0.39], [3.42, -1.67, 0.67], [2.6, -6.6, 0.42], [1.51, -4.14, 0.4], [6.21, -1.46, 0.73], [5.22, -6.84, 0.3], [4.5, -4.03, 0.4], [8.9, -1.39, 0.49], [7.96, -6.63, 0.38], [7.21, -4.07, 0.36], [11.67, -1.36, 0.4], [10.69, -6.55, 0.6], [9.84, -3.82, 0.47], [9.64, -4.01, 13.4], [-0.62, -4.43, 13.57], [12.0, -2.05, 13.48], [11.39, -3.76, 13.38], [2.08, -6.29, 13.35], [4.53, -2.72, 13.52], [-0.01, -2.74, 13.76], [2.73, -7.99, 13.56], [5.62, -1.35, 13.57], [5.12, -6.09, 13.56], [4.47, -7.73, 13.66], [8.99, -2.37, 13.42], [11.35, -6.98, 13.2], [6.88, -6.32, 13.4], [4.04, -3.62, 14.9], [1.19, -2.48, 14.99], [1.62, -5.48, 14.86], [2.28, -3.84, 14.84], [11.55, -1.34, 14.99], [9.08, -4.84, 14.86], [-0.13, -5.26, 14.99], [10.87, -7.47, 14.8], [7.99, -6.23, 14.77], [8.39, -1.56, 14.84], [9.08, -7.64, 14.65], [4.74, -5.22, 15.0], [2.2, -1.04, 15.02], [6.64, -1.41, 14.98], [9.61, -4.01, 16.31], [12.43, -5.26, 16.34], [12.1, -2.23, 16.39], [11.38, -3.84, 16.3], [2.08, -6.3, 16.34], [4.54, -2.8, 16.37], [0.22, -2.4, 16.44], [2.8, -7.9, 16.42], [5.61, -1.4, 16.4], [5.28, -6.09, 16.4], [4.56, -7.7, 16.39], [8.88, -2.4, 16.31], [11.35, -6.65, 16.29], [7.05, -6.24, 16.3], [4.03, -3.64, 17.81], [1.22, -2.41, 17.85], [1.54, -5.44, 17.76], [2.26, -3.83, 17.79], [11.6, -1.38, 17.83], [9.1, -4.85, 17.76], [-0.23, -5.3, 17.79], [10.84, -7.5, 17.75], [8.04, -6.26, 17.74], [8.37, -1.58, 17.77], [9.09, -7.69, 17.72], [4.8, -5.23, 17.84], [2.29, -1.0, 17.86], [6.6, -1.42, 17.84], [9.62, -4.04, 19.23], [12.42, -5.27, 19.22], [12.09, -2.23, 19.28], [11.38, -3.85, 19.24], [2.05, -6.27, 19.21], [4.55, -2.8, 19.25], [0.22, -2.37, 19.28], [2.81, -7.86, 19.29], [5.61, -1.39, 19.29], [5.29, -6.08, 19.28], [4.57, -7.68, 19.32], [8.85, -2.44, 19.21], [11.36, -6.68, 19.2], [7.06, -6.24, 19.21], [4.04, -3.63, 20.7], [1.22, -2.36, 20.71], [1.55, -5.39, 20.63], [2.26, -3.78, 20.71], [11.57, -1.41, 20.73], [9.12, -4.9, 20.68], [-0.22, -5.27, 20.64], [10.84, -7.52, 20.65], [8.04, -6.28, 20.65], [8.37, -1.61, 20.66], [9.08, -7.71, 20.67], [4.79, -5.23, 20.72], [2.29, -8.68, 20.74], [6.61, -1.4, 20.73], [13.46, -2.75, 2.61], [12.56, -0.19, 2.68], [11.66, -5.28, 2.67], [2.55, -2.81, 2.69], [1.65, -0.21, 2.65], [0.73, -5.33, 2.7], [5.33, -2.8, 2.75], [4.39, -0.18, 2.69], [3.48, -5.37, 2.58], [8.04, -2.76, 2.73], [7.14, -7.83, 2.73], [6.23, -5.32, 2.6], [10.75, -2.71, 2.69], [9.83, -0.17, 2.69], [8.93, -5.29, 2.68], [12.56, -4.03, 4.92], [11.65, -1.47, 4.93], [10.75, -6.61, 4.93], [1.63, -4.06, 4.9], [0.73, -1.48, 4.9], [-0.18, -6.61, 4.9], [4.38, -4.07, 4.89], [3.45, -1.48, 4.9], [2.55, -6.63, 4.9], [7.12, -4.06, 4.92], [6.2, -1.48, 4.92], [5.28, -6.62, 4.89], [9.85, -4.04, 4.93], [8.93, -1.48, 4.93], [8.03, -6.61, 4.9], [11.64, -5.34, 7.17], [10.74, -2.76, 7.19], [9.85, -7.91, 7.17], [0.71, -5.34, 7.13], [-0.19, -2.78, 7.17], [12.54, -7.92, 7.17], [3.46, -5.34, 7.11], [2.54, -2.77, 7.12], [1.62, -7.92, 7.12], [6.21, -5.33, 7.12], [5.27, -2.77, 7.12], [4.37, -7.91, 7.11], [8.94, -5.34, 7.16], [8.03, -2.76, 7.15], [7.12, -7.91, 7.15], [10.74, -6.66, 9.46], [9.82, -4.06, 9.44], [8.9, -1.52, 9.47], [-0.22, -6.59, 9.38], [12.53, -4.04, 9.4], [11.6, -1.48, 9.5], [2.53, -6.6, 9.31], [1.66, -4.08, 9.37], [0.72, -1.48, 9.35], [5.28, -6.62, 9.31], [4.37, -4.05, 9.33], [3.45, -1.51, 9.34], [8.01, -6.69, 9.34], [7.08, -4.06, 9.3], [6.19, -1.5, 9.34], [8.82, -5.36, 11.44], [7.93, -2.72, 11.64], [12.52, -7.95, 11.65], [11.53, -5.48, 11.72], [1.61, -7.86, 11.44], [0.71, -5.4, 11.58], [0.07, -2.74, 11.53], [4.42, -7.88, 11.4], [3.41, -5.38, 11.58], [2.59, -2.71, 11.58], [7.08, -7.81, 11.6], [6.18, -5.3, 11.46], [5.31, -2.86, 11.55], [9.78, -7.95, 11.97]], "top_of_the_easiest_route_A": [[9.63, -4.1, 22.18], [-1.19, -5.26, 22.12], [12.06, -2.25, 22.22], [11.38, -3.87, 22.22], [2.11, -6.22, 22.03], [4.59, -2.75, 22.1], [0.18, -2.31, 22.12], [2.8, -7.81, 22.19], [5.65, -1.38, 22.23], [5.24, -6.07, 22.21], [4.56, -7.69, 22.33], [8.88, -2.52, 22.06], [11.42, -6.69, 22.07], [7.01, -6.26, 22.09], [4.11, -3.5, 23.59], [1.15, -2.23, 23.54], [1.59, -5.35, 23.43], [2.31, -3.69, 23.6], [11.53, -1.48, 23.74], [9.19, -5.05, 23.57], [-0.11, -5.2, 23.43], [10.86, -7.47, 23.51], [8.02, -6.38, 23.5], [8.47, -1.66, 23.51], [9.13, -7.75, 23.43], [4.64, -5.18, 23.58], [2.15, -8.51, 23.64], [6.74, -1.38, 23.62], [0.75, -1.39, 0.42], [13.55, -6.65, 0.54], [12.49, -4.07, 0.39], [3.42, -1.67, 0.67], [2.6, -6.6, 0.42], [1.51, -4.14, 0.4], [6.21, -1.46, 0.73], [5.22, -6.84, 0.3], [4.5, -4.03, 0.4], [8.9, -1.39, 0.49], [7.96, -6.63, 0.38], [7.21, -4.07, 0.36], [11.67, -1.36, 0.4], [10.69, -6.55, 0.6], [9.84, -3.82, 0.47], [9.68, -4.27, 13.64], [-0.6, -4.34, 13.59], [12.65, -1.39, 13.56], [11.36, -4.02, 13.42], [2.12, -6.31, 13.35], [4.49, -2.77, 13.5], [0.11, -2.7, 13.8], [2.75, -8.03, 13.57], [5.6, -1.42, 13.56], [5.14, -6.14, 13.58], [4.49, -7.78, 13.65], [9.02, -2.68, 13.43], [11.19, -6.94, 13.1], [6.89, -6.39, 13.44], [4.07, -3.68, 14.9], [1.28, -2.54, 15.05], [1.63, -5.51, 14.86], [2.33, -3.9, 14.88], [11.68, -1.26, 14.97], [9.11, -5.07, 15.03], [-0.11, -5.25, 14.98], [10.78, -7.48, 14.77], [7.96, -6.4, 14.85], [8.41, -1.75, 14.78], [9.04, -7.8, 14.71], [4.77, -5.27, 15.02], [2.23, -1.08, 15.04], [6.64, -1.52, 14.94], [9.62, -4.1, 16.39], [12.43, -5.28, 16.32], [12.12, -2.24, 16.37], [11.39, -3.85, 16.29], [2.08, -6.34, 16.34], [4.55, -2.84, 16.37], [0.24, -2.44, 16.45], [2.82, -7.93, 16.43], [5.63, -1.46, 16.39], [5.28, -6.14, 16.42], [4.58, -7.75, 16.4], [8.87, -2.5, 16.32], [11.33, -6.65, 16.27], [7.04, -6.33, 16.35], [4.04, -3.67, 17.82], [1.23, -2.43, 17.87], [1.54, -5.47, 17.76], [2.27, -3.86, 17.8], [11.61, -1.4, 17.81], [9.11, -4.91, 17.83], [-0.23, -5.33, 17.78], [10.85, -7.52, 17.73], [8.05, -6.32, 17.78], [8.38, -1.63, 17.76], [9.1, -7.73, 17.73], [4.8, -5.26, 17.84], [2.3, -1.03, 17.88], [6.62, -1.46, 17.83], [9.62, -4.06, 19.26], [12.42, -5.29, 19.21], [12.09, -2.25, 19.27], [11.38, -3.86, 19.24], [2.05, -6.29, 19.22], [4.56, -2.82, 19.25], [0.22, -2.38, 19.29], [2.81, -7.88, 19.3], [5.62, -1.41, 19.28], [5.29, -6.1, 19.29], [4.57, -7.71, 19.32], [8.86, -2.47, 19.22], [11.37, -6.7, 19.19], [7.06, -6.28, 19.23], [4.04, -3.63, 20.7], [1.22, -2.37, 20.71], [1.54, -5.4, 20.62], [2.27, -3.79, 20.72], [11.57, -1.42, 20.73], [9.12, -4.91, 20.7], [-0.22, -5.28, 20.64], [10.85, -7.53, 20.64], [8.04, -6.3, 20.67], [8.37, -1.62, 20.66], [9.09, -7.72, 20.67], [4.79, -5.24, 20.72], [2.29, -8.69, 20.75], [6.61, -1.41, 20.73], [13.46, -2.74, 2.6], [12.56, -0.18, 2.67], [11.66, -5.27, 2.66], [2.55, -2.8, 2.69], [1.65, -0.2, 2.64], [0.73, -5.32, 2.7], [5.32, -2.79, 2.75], [4.38, -0.17, 2.68], [3.48, -5.36, 2.58], [8.04, -2.75, 2.72], [7.14, -7.82, 2.72], [6.22, -5.31, 2.6], [10.76, -2.7, 2.68], [9.82, -0.16, 2.68], [8.93, -5.28, 2.68], [12.56, -4.01, 4.91], [11.65, -1.44, 4.92], [10.76, -6.59, 4.91], [1.64, -4.05, 4.89], [0.73, -1.46, 4.9], [-0.17, -6.6, 4.89], [4.37, -4.05, 4.89], [3.45, -1.46, 4.9], [2.56, -6.61, 4.9], [7.12, -4.03, 4.91], [6.2, -1.45, 4.92], [5.27, -6.6, 4.88], [9.85, -4.01, 4.91], [8.92, -1.45, 4.92], [8.02, -6.59, 4.9], [11.65, -5.3, 7.13], [10.75, -2.72, 7.15], [9.82, -7.87, 7.16], [0.73, -5.31, 7.13], [-0.18, -2.74, 7.15], [12.54, -7.87, 7.16], [3.46, -5.32, 7.11], [2.54, -2.74, 7.13], [1.64, -7.88, 7.12], [6.2, -5.3, 7.1], [5.26, -2.72, 7.1], [4.38, -7.88, 7.12], [8.94, -5.29, 7.12], [8.03, -2.72, 7.13], [7.11, -7.87, 7.13], [10.69, -6.55, 9.41], [9.84, -3.96, 9.37], [8.88, -1.44, 9.43], [-0.2, -6.54, 9.37], [12.55, -3.99, 9.39], [11.62, -1.4, 9.4], [2.55, -6.59, 9.34], [1.67, -4.05, 9.39], [0.73, -1.45, 9.37], [5.28, -6.61, 9.31], [4.38, -4.02, 9.32], [3.46, -1.49, 9.36], [8.0, -6.59, 9.36], [7.07, -4.01, 9.25], [6.24, -1.45, 9.34], [9.83, -7.61, 11.59], [8.55, -4.6, 11.51], [12.53, -7.82, 11.6], [11.59, -5.33, 11.71], [1.62, -7.87, 11.48], [0.73, -5.35, 11.59], [-0.05, -2.73, 11.48], [4.46, -7.9, 11.39], [3.44, -5.38, 11.61], [2.74, -2.71, 11.63], [7.24, -7.71, 11.65], [6.15, -5.33, 11.44], [5.33, -2.87, 11.5], [10.72, -2.65, 11.74]]}, "run_times": ["search for forms and paths on the learned potential PET-MAD, 38 runs (127 to 203 atoms): 2 to 3,672 s each on 8 vCPUs (AMD EPYC, AMD EPYC 9755, Intel Xeon).", "search for forms and paths on the learned potential PET-MAD, 4 runs (201 to 203 atoms): 47 to 16,469 s each on 16 vCPUs (AMD EPYC, AMD EPYC 9755, Intel Xeon).", "r²SCAN relaxations of forms, paths and saddles in our DFT code, 117 runs (127 to 203 atoms): 258 to 12,401 s each on 8 vCPUs (AMD EPYC, AMD EPYC 9755, Intel Xeon, Intel Xeon 6975P-C).", "r²SCAN single point, with a search for lower electronic states, in our DFT code, 24 runs (127 to 203 atoms): 36 to 61 s each on one H100.", "PBEsol stresses of the perfect crystal, for its lattice, in our DFT code (1 atoms): 5 s on 16 vCPUs (AMD EPYC).", "PBEsol single point, with a search for lower electronic states, in our DFT code, 12 runs (127 to 203 atoms): 25 to 35 s each on one H100.", "RPBE stresses of the perfect crystal, for its lattice, in our DFT code (1 atoms): 4 s on 16 vCPUs (AMD EPYC).", "RPBE single point, with a search for lower electronic states, in our DFT code, 12 runs (127 to 203 atoms): 19 to 44 s each on one H100.", "r²SCAN relaxations of forms, paths and saddles in our DFT code, 17 runs (201 atoms): 14 to 52 s each on one H100.", "force constants on the learned potential PET-MAD, from which DFT's optimiser starts, 15 runs (201 atoms): 54 to 102 s each on 8 vCPUs (AMD EPYC 9755).", "r²SCAN relaxations of forms, paths and saddles in our DFT code (203 atoms): 15,875 s on 32 vCPUs (AMD EPYC 9755).", "r²SCAN single point, with a search for lower electronic states, in our DFT code (202 atoms): 45 s on one H200.", "PBEsol single point, with a search for lower electronic states, in our DFT code (202 atoms): 24 s on one H200.", "RPBE single point, with a search for lower electronic states, in our DFT code (202 atoms): 27 s on one H200.", "r²SCAN single point, with a search for lower electronic states, in our DFT code (128 atoms): 387 s on 16 vCPUs (AMD EPYC).", "PBEsol single point, with a search for lower electronic states, in our DFT code (128 atoms): 217 s on 16 vCPUs (AMD EPYC).", "RPBE single point, with a search for lower electronic states, in our DFT code (128 atoms): 160 s on 16 vCPUs (AMD EPYC)."]}